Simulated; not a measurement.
{"material": "amorphous Zr₇₆Ta₂₄ oxide", "family": "optical oxide films and glasses", "design": {"base": "Zr", "second": "Ta", "second_percent": 24, "third": null, "third_percent": 0, "fourth": null, "fourth_percent": 0}, "nominal_atomic_percent": {"O": 67.95, "Ta": 7.69, "Zr": 24.36}, "method": "One cell of this glass, which learned potentials quenched from the melt and DFT then relaxed. One cell's values scatter about the glass's. Springs kept the hot anions from pairing. So fast a quench leaves more disorder than a real glass has, and the composition may really crystallise or unmix. VASP then calculated the cells in r²SCAN+rVV10 at one k-point, without spin. A cell counts as relaxed if no force is over 0.15 eV/Å. A learned potential proposes how the ions follow a strain or a field, and directions in which it slides are pinned. That can leave one cell's modulus a fifth too high. The moduli are Voigt's averages, an upper bound. Neighbours are counted within 1.32 times the cation's usual distance to its three nearest anions, and their means are over the cations. The mean bond length averages each kind of bond's median. The formation energy is from the elements' crystals and molecules, whose runs had their own cutoff and k-meshes, with no correction. The electrons' responses are plain r²SCAN's. The spectrum is of independent electrons on a finer mesh, with the empty bands raised by HSE06's shift. Tauc's line is fitted where α is 30,000 to 200,000 per cm, and no gap is given where it ends well below the cells' lowest transitions. The index is at 633 nm, from ε∞ in a finite field, with that spectrum's dispersion.", "check_against_measurements": {"summary": "Against measurements on dense films and bulk glasses of oxides and oxynitrides, this method's mean error, and its root-mean-square error in a change, were: density 1% low and 5% (45 cases); Young's modulus 18% low and 21% (29 cases); index 1% high and 3% (34 cases); dielectric constant κ 3% low and 37% (76 cases); Tauc gap 13% low and 23% (31 cases, and 1 with no value). Over amorphous materials of all sorts, they were 1% high and 2% for 50 bond lengths, and 1% high and 13% for 53 coordination numbers. No formation energy or thermal conductivity was compared.", "properties": {"density": {"bar": "met", "least_change_taken_as_resolved": "12%"}, "Young's modulus": {"bar": "missed, with an error in a change of 21% (23% among films), against a bar of 11% and 64% for predicting no change", "least_change_taken_as_resolved": "26%"}, "refractive index": {"bar": "missed, with an error in a change of 4.1% among films, against a bar of 3.5% and 19% for predicting no change", "least_change_taken_as_resolved": "7%"}, "dielectric constant κ": {"bar": "missed, with an error in a change of 37% (45% among films), against a bar of 15% and 90% for predicting no change", "least_change_taken_as_resolved": "57%"}, "Tauc gap": {"bar": "missed, with an error in a change of 23%, against a bar of 9% and 39% for predicting no change", "least_change_taken_as_resolved": "26%"}, "mean bond length": {"bar": "missed, with an error in a change of 2.7% among films, against a bar of 2% and 22% for predicting no change", "least_change_taken_as_resolved": "4%"}, "mean coordination number": {"bar": "missed, with an error in a change of 13% (15% among films), against a bar of 10% and 69% for predicting no change", "least_change_taken_as_resolved": "17%"}}}, "known_limit": "In the comparison with measurements, five of nine films with much La or Zr had a calculated κ of 1.6 to 1.8 times the measured one, though two of LaLuO₃ had a third too little. So a rise in κ that comes from adding either may not be real.", "atoms_in_the_cell": {"O": 70, "Ta": 8, "Zr": 25}, "density_g_per_cm3": 6.099, "youngs_modulus_gpa": 107.597, "mean_coordination": 6.394, "mean_bond_length_angstrom": 2.098, "formation_energy_ev_per_atom": -3.478, "static_dielectric_constant": 23.14, "refractive_index": 2.165, "tauc_gap_ev": 4.913, "bulk_modulus_gpa": 83.593, "shear_modulus_gpa": 41.851, "electronic_dielectric_constant": 4.517, "hse06_gap_between_levels_at_gamma_ev": 4.94, "failures": [], "structure_from_the_learned_potential": {"cubic_cell_side_angstrom": 11.032, "positions_angstrom": {"O": [[7.893, 10.743, 9.676], [10.258, 4.431, 3.29], [6.127, 6.803, 9.893], [4.942, 8.035, 7.295], [4.067, 10.722, 0.044], [1.947, 0.95, 1.722], [7.718, 1.347, 7.146], [10.165, 1.088, 8.836], [1.879, 6.509, 3.698], [0.021, 5.054, 5.58], [8.953, 6.486, 5.165], [7.429, 0.962, 4.111], [3.446, 8.92, 1.917], [7.889, 5.489, 3.173], [2.414, 4.222, 5.627], [5.284, 5.813, 5.07], [4.783, 8.8, 4.62], [5.867, 8.766, 0.562], [1.186, 4.274, 1.236], [6.344, 3.392, 1.743], [3.397, 5.524, 10.526], [8.659, 4.589, 6.982], [5.374, 5.147, 7.978], [0.808, 0.513, 6.973], [7.405, 8.566, 5.289], [7.84, 1.111, 0.849], [6.335, 10.671, 2.048], [8.355, 7.416, 1.435], [4.233, 11.027, 3.449], [7.809, 5.321, 0.145], [9.607, 2.757, 5.532], [8.881, 9.633, 2.711], [9.1, 6.624, 8.797], [9.909, 1.329, 2.673], [0.842, 2.491, 10.458], [0.778, 9.44, 2.419], [1.368, 2.724, 3.351], [10.471, 10.778, 0.387], [5.446, 5.931, 1.721], [8.609, 9.384, 7.548], [8.205, 3.472, 9.165], [0.949, 8.531, 0.03], [3.296, 8.391, 9.575], [3.503, 1.118, 8.51], [5.982, 1.634, 10.13], [0.882, 5.417, 9.42], [4.94, 2.996, 4.592], [10.555, 6.513, 0.437], [2.61, 3.53, 8.53], [0.266, 6.985, 7.491], [0.245, 3.252, 7.761], [7.205, 6.784, 7.092], [10.586, 8.664, 5.535], [3.86, 3.827, 2.614], [2.926, 9.851, 7.358], [9.382, 8.641, 10.414], [5.518, 10.18, 8.999], [5.64, 0.007, 6.236], [3.057, 5.955, 7.411], [6.365, 7.89, 2.893], [7.29, 3.683, 4.844], [2.987, 1.27, 5.227], [5.848, 4.071, 10.225], [10.264, 7.311, 2.955], [3.428, 2.944, 10.877], [1.801, 10.876, 9.852], [11.007, 9.294, 8.619], [9.482, 3.4, 0.861], [2.036, 9.422, 5.048], [5.221, 2.786, 7.109]], "Ta": [[6.62, 7.054, 0.748], [5.889, 7.528, 5.839], [5.061, 9.343, 2.692], [9.809, 10.446, 9.712], [8.305, 0.404, 2.583], [1.83, 4.157, 10.498], [9.11, 4.484, 4.96], [3.561, 10.25, 9.193]], "Zr": [[8.303, 7.692, 3.603], [1.217, 4.677, 3.975], [2.067, 10.102, 0.859], [6.001, 4.449, 3.427], [9.211, 7.542, 6.894], [0.875, 8.179, 3.955], [3.742, 10.502, 5.497], [4.575, 4.315, 0.78], [0.903, 9.65, 6.815], [1.386, 1.636, 8.56], [4.63, 2.752, 9.066], [10.273, 8.593, 1.236], [7.425, 5.403, 8.759], [4.213, 6.731, 8.924], [6.211, 10.846, 10.983], [7.073, 10.545, 7.712], [0.315, 2.273, 1.589], [9.416, 5.343, 1.529], [9.345, 2.693, 7.547], [6.392, 1.858, 5.593], [1.18, 5.06, 7.29], [7.56, 3.038, 0.036], [10.941, 7.329, 9.594], [4.281, 4.461, 6.337], [3.227, 1.897, 3.387]]}}, "structure_relaxed_by_dft": {"cubic_cell_side_angstrom": 10.969, "positions_angstrom": {"O": [[7.924, 10.774, 9.599], [10.268, 4.347, 3.221], [6.056, 6.786, 9.846], [4.885, 8.001, 7.256], [4.088, 10.668, 0.054], [2.001, 0.919, 1.705], [7.706, 1.369, 7.085], [10.131, 1.167, 8.785], [2.006, 6.444, 3.565], [0.109, 5.148, 5.385], [8.817, 6.414, 5.08], [7.384, 0.963, 4.106], [3.432, 8.78, 1.875], [7.902, 5.355, 3.086], [2.389, 4.135, 5.542], [5.223, 5.754, 5.047], [4.741, 8.693, 4.577], [5.859, 8.71, 0.594], [1.115, 4.246, 1.224], [6.132, 3.293, 1.803], [3.309, 5.516, 10.508], [8.911, 4.691, 6.954], [5.259, 4.998, 8.038], [0.758, 0.515, 6.888], [7.354, 8.496, 5.278], [7.799, 1.115, 0.86], [6.33, 10.581, 2.061], [8.338, 7.357, 1.437], [4.185, 10.905, 3.425], [7.754, 5.297, 0.151], [9.614, 2.719, 5.495], [8.894, 9.567, 2.721], [8.999, 6.669, 8.817], [9.827, 1.341, 2.717], [0.826, 2.491, 10.332], [0.815, 9.349, 2.424], [1.278, 2.564, 3.348], [10.545, 10.935, 0.471], [5.403, 5.867, 1.756], [8.59, 9.28, 7.453], [8.036, 3.473, 9.079], [0.93, 8.524, 0.006], [3.275, 8.362, 9.555], [3.521, 1.144, 8.455], [5.959, 1.663, 10.076], [0.833, 5.426, 9.294], [4.926, 2.978, 4.522], [10.507, 6.499, 0.382], [2.627, 3.567, 8.453], [0.227, 7.042, 7.406], [0.306, 3.244, 7.64], [7.102, 6.647, 7.061], [10.464, 8.573, 5.41], [3.529, 3.871, 2.71], [2.837, 9.8, 7.347], [9.312, 8.741, 10.432], [5.535, 10.12, 8.962], [5.631, 10.941, 6.211], [3.012, 5.964, 7.299], [6.36, 7.792, 2.893], [7.278, 3.707, 4.931], [2.994, 1.205, 5.257], [5.734, 4.107, 10.312], [10.251, 7.175, 2.918], [3.358, 2.941, 10.814], [1.819, 10.852, 9.807], [10.963, 9.34, 8.621], [9.394, 3.352, 0.818], [2.023, 9.294, 5.05], [5.149, 2.727, 7.05]], "Ta": [[6.59, 6.981, 0.784], [5.832, 7.463, 5.801], [5.023, 9.253, 2.658], [9.854, 10.507, 9.747], [8.247, 0.386, 2.595], [1.753, 4.168, 10.401], [9.158, 4.437, 4.895], [3.575, 10.23, 9.12]], "Zr": [[8.302, 7.682, 3.583], [1.35, 4.59, 3.777], [2.098, 10.037, 0.838], [6.041, 4.454, 3.46], [9.109, 7.423, 6.818], [0.928, 8.042, 3.92], [3.734, 10.366, 5.507], [4.393, 4.278, 0.919], [0.796, 9.579, 6.738], [1.425, 1.639, 8.444], [4.631, 2.861, 9.04], [10.256, 8.515, 1.256], [7.352, 5.42, 8.789], [4.131, 6.694, 8.894], [6.212, 10.801, 10.917], [7.102, 10.491, 7.674], [0.275, 2.137, 1.542], [9.431, 5.282, 1.512], [9.309, 2.724, 7.51], [6.326, 1.842, 5.579], [1.144, 5.07, 7.157], [7.44, 3.038, 0.064], [10.848, 7.347, 9.508], [4.21, 4.389, 6.293], [3.163, 1.833, 3.407]]}}, "run_times": ["melt and quench on the learned potential PET-MAD-S 1.6 (with VASP's single points, to correct its pressure), 6 runs (100 to 103 atoms): 6,383 to 8,504 s each on 4 vCPUs (AMD EPYC).", "r²SCAN+rVV10 relaxation in VASP, 6 runs (100 to 103 atoms): 340 to 821 s each on 16 vCPUs (AMD EPYC, Intel Xeon).", "r²SCAN response to a field in VASP, 4 runs (100 to 103 atoms): 1,228 to 2,630 s each on 16 vCPUs (AMD EPYC, Intel Xeon).", "r²SCAN+rVV10 force constants in VASP, 4 runs (100 to 103 atoms): 494 to 911 s each on 16 vCPUs (AMD EPYC).", "r²SCAN+rVV10 elastic constants in VASP, 6 runs (100 to 103 atoms): 821 to 1,701 s each on 16 vCPUs (AMD EPYC).", "HSE06 levels in VASP, 4 runs (100 to 103 atoms): 215 to 351 s each on 16 vCPUs (AMD EPYC, Intel Xeon).", "r²SCAN optical spectrum in VASP, 4 runs (100 to 103 atoms): 633 to 1,221 s each on 16 vCPUs (AMD EPYC, Intel Xeon)."]}